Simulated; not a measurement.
{"material": "A free film of polar orthorhombic (Pca2₁) HfO2 with (111) faces, 5 layers of cations thick, at its crystal's own lattice, with 1 × (O replaced by N on the polarisation's positive face and H⁺ added on its negative one) in the cell", "series": ["A free film of polar orthorhombic (Pca2₁) HfO2 with (111) faces, 5 layers of cations thick, at its crystal's own lattice. What changes is what cancels the polarisation's bound charge.", "A free film of a compound in the phase polar orthorhombic (Pca2₁) with (111) faces, 5 layers of cations thick, at its crystal's own lattice, with 1 × (O replaced by N on the polarisation's positive face and H⁺ added on its negative one) in the cell. What changes is the compound."], "method": "Plane-wave PAW DFT in VASP 6.6.1, with static nuclei and a 600 eV cutoff, on a neutral periodic film of Hf20O39HN with 14 Å of vacuum and a dipole correction. It was cut from the crystal's r²SCAN+rVV10 structure (indexed on a cell of 5.225, 5.015 and 5.038 Å at 90.0°, 90.0° and 90.0°), with a face of 7.108 × 7.242 Å at 60.8°. Energies are on a 1×2 k-mesh that is shifted off Γ. Levels are on a 2×2 one with Γ, which can miss a band's edge, and so are HSE06's energies, as differences from r²SCAN+rVV10's. One-shot HSE06 is HSE06's energy and levels on r²SCAN+rVV10's orbitals, without self-consistency. There is no vibrational energy, substrate or electrode. The learned potential PET-MAD, with an electrostatic term of ours, relaxed 832 arrangements of a face on 1 cut of the crystal, with the inside held, and then 46 whole films. It also relaxed 2 starts made from the forms that like films take at another thickness or strain, in a smaller cell or in a like compound. This film comes from such a start. With steps from PET-MAD, r²SCAN+rVV10 relaxed 6 structures, and this is the lowest that keeps the phase. The others ended +0.19, +0.23, +0.23, +0.25 and +0.26 eV from it. No larger cell was searched, and no other phase unless this film or a like one fell into it. Every atom was free, with no symmetry. The other functionals' values are single points on that structure and on its crystal's. By our own marks, a film keeps its phase if at most a twentieth of its middle layers' bonds break, as few are new, and as vectors they lie within 0.35 Å of the crystal's on average. A bond that moves by over 1.2 Å counts as broken.", "known_errors": ["We have no measured energy for this sort of ending.", "The crystals' ionisation energies in HSE06, one-shot or self-consistent, against 9 from photoemission on oxides and GaN: 7% off on average (our mark is 10%), and 3 are too large in size; the changes between them are 71% off (mark 50%), and 24 of 27 go the right way. This missed our marks.", "A search with twice the effort, from another seed, found a lower form, by over 0.02 J/m², in 3 of 34 films with an ending or moved ions that keep their phase. The largest gain was 0.09 J/m², or 8% of their mean surface energy.", "The records give the forms so found, but a film with no such start may have missed as much.", "With hydrogen on the faces, the levels depend on which of several nearly tied arrangements is lowest. In 33 of our first 94 watered films with several forms, those within 0.1 eV of each other differed by over 0.5 eV in the vacuum's step, and by up to 1.9 eV, or 30% of an ionisation energy.", "In PBEsol, Quantum ESPRESSO's energies for each area differ from VASP's by 1.1% on average, in 82 of our bare films.", "On average over the 348 of our bare HfO2 films that had both, one-shot HSE06 differs from self-consistent HSE06 by 0.3% in the energy for each area, +0.05 eV (+0.6%) in the ionisation energy and +0.13 eV (+2.5%) in the gap.", "Another code, our DFT code, with its own PAW files, puts the polar, antipolar and tetragonal crystals' r²SCAN+rVV10 energies over the monoclinic's within 2.1 meV per cation of VASP's, and within 3.5%."], "thickness_at_the_crystal's_density_nm": 1.47, "r²SCAN+rVV10_phase": "Of the 53 bonds that its middle has as cut, it has broken 0, and it has made 0 new. As vectors they lie 0.03 Å from the crystal's. The coordination there is 6.8. So it keeps its phase.", "energies": {"about": "The film's energy over that of its crystal and the gases, for the area of its two faces, so it's their mean. The cell takes up 1 NH3 and gives off 1 H2O, as free molecules at 0 K.", "surface_energy_J_per_m2": {"r²SCAN+rVV10": 1.834, "r²SCAN": 1.584, "PBEsol": 1.471, "LDA": 1.714, "one-shot HSE06": 1.423, "spread_as_percent_of_the_main_value": 22}, "the_compound's_usual_phase": "monoclinic (P2₁/c)", "the_film's_energy_over_that_phase's_crystal_and_the_gases_meV_per_cation": {"r²SCAN+rVV10": 559.0, "r²SCAN": 505.8, "PBEsol": 472.3, "LDA": 529.0, "one-shot HSE06": 470.9}, "its_own_crystal's_part_of_that_meV_per_cation": {"r²SCAN+rVV10": 44.8, "r²SCAN": 61.7, "PBEsol": 60.0, "LDA": 48.6, "one-shot HSE06": 71.9}, "energy_of_the_change_from_the_bare_film_eV": {"for": "each pair of charges", "r²SCAN+rVV10": 0.399, "r²SCAN": 0.461, "PBEsol": 0.273, "LDA": 0.252, "one-shot HSE06": 0.374, "methods_agree_on_the_sign": "yes"}}, "r²SCAN+rVV10_stress": {"about": "The film's stress beyond its crystal's, as the mean of its two faces. It's positive where a face would shrink, and x is along the cell's first axis.", "surface_stress_N_per_m": {"xx": 3.92, "yy": 3.4, "xy": 0.18}}, "r²SCAN+rVV10_polarisation": {"the_crystal's_bound_charge_by_formal_charges": "0.91 e on each face of the cell (33 μC/cm²), positive on the bottom", "opposite_charge_of_the_moved_ions_e": 1, "cations'_mean_shift_against_the_anions_along_x_y_and_the_normal_A": {"in_the_crystal": [0.204, -0.114, -0.168], "in_the_film's_middle": [0.196, -0.115, -0.18]}, "about_that_shift": "The film's is the crystal's, plus the mean change in each middle cation's offset from the centre of the 8 anions that are its nearest in the unstrained crystal. ", "that_shift_in_the_middle_along_the_crystal's_as_percent_of_it": 101}, "levels_eV": {"the_top's_vacuum_over_the_bottom's": {"r²SCAN+rVV10": -0.46, "r²SCAN": -0.46, "PBEsol": -0.46, "LDA": -0.47}, "about_the_edges": "Against the vacuum beside each face. The film's own edges are its last filled and first empty levels, wherever in the film they lie. The crystal's edges are those of the bulk, placed by the mean potential at the middle layers' cations, so they leave out surface states and confinement.", "the_film's_own_edges": {"r²SCAN+rVV10": {"top": {"ionisation_energy": 6.27, "electron_affinity": 1.68}, "bottom": {"ionisation_energy": 6.74, "electron_affinity": 2.14}, "gap": 4.59}, "one-shot HSE06": {"top": {"ionisation_energy": 6.91, "electron_affinity": 1.24}, "bottom": {"ionisation_energy": 7.37, "electron_affinity": 1.71}, "gap": 5.67}}, "the_crystal's_edges": {"r²SCAN+rVV10": {"top": {"ionisation_energy": 6.5, "electron_affinity": 1.52}, "bottom": {"ionisation_energy": 6.96, "electron_affinity": 1.98}, "gap": 4.98}, "one-shot HSE06": {"top": {"ionisation_energy": 7.25, "electron_affinity": 1.02}, "bottom": {"ionisation_energy": 7.71, "electron_affinity": 1.48}, "gap": 6.23}}, "change_in_the_crystal's_ionisation_energy_from_the_bare_film_as_the_faces'_mean": {"r²SCAN+rVV10": -0.67, "one-shot HSE06": -0.67, "methods_agree_on_the_sign": "yes"}}, "r²SCAN+rVV10_structure": {"about": "Coordinations are Hoppe's effective ones, with their weighted bond lengths. An anion's charge is Bader's, with its hydrogens'. A face's anions are those down to 1.2 Å under its outer layer of cations.", "space_group_within_0.05_A": "P1", "its_cut_leaves_two_like_faces": false, "the_crystal": {"coordination": 6.8, "bond_A": 2.131, "bader_charge_e": 2.67, "anions": ["4 O on 3 cations at 2.10 Å, -1.32 e", "4 O on 4 cations at 2.17 Å, -1.34 e"]}, "layers_of_cations_from_the_top": {"coordination": [5.9, 6.8, 6.8, 6.8, 5.6], "bond_A": [2.109, 2.13, 2.13, 2.141, 2.107], "bader_charge_e": [2.64, 2.67, 2.66, 2.63, 2.61]}, "spacings_between_them_A": [2.927, 2.944, 2.942, 2.907], "their_changes_from_the_crystal's_percent": [-0.4, 0.2, 0.1, -1.1], "each_face's_anions_and_any_foreign_ones_inside": {"top": ["1 O on 2 cations at 2.00 Å, -1.28 e", "4 O on 3 cations at 2.14 Å, -1.33 e", "2 O on 4 cations at 2.17 Å, -1.33 e", "1 OH on 2 cations at 2.19 Å, -0.70 e"], "bottom": ["2 O on 2 cations at 2.05 Å, -1.31 e", "4 O on 3 cations at 2.14 Å, -1.34 e", "2 O on 4 cations at 2.16 Å, -1.34 e"], "inside": ["1 N on 4 cations at 2.12 Å, -1.65 e"]}, "cell_A": [[7.108, 0.0, 0.0], [3.538, 6.319, 0.0], [0.0, 0.0, 28.8]], "fractional_positions": {"H": "0.2944 0.3016 0.7571", "O": "0.2472 0.2559 0.7305; 0.7377 0.9621 0.7180; 0.3113 0.8566 0.7102; 0.7932 0.3325 0.7085; 0.1441 0.6355 0.6941; 0.6709 0.6824 0.6661; 0.1333 0.1780 0.6546; 0.5078 0.2672 0.6532; 0.9316 0.9468 0.6262; 0.3994 0.6458 0.6153; 0.9902 0.5396 0.6116; 0.4742 0.9899 0.6071; 0.8039 0.3343 0.5896; 0.3309 0.3596 0.5641; 0.7959 0.8568 0.5534; 0.1777 0.9467 0.5506; 0.5858 0.6311 0.5233; 0.0536 0.3365 0.5143; 0.6498 0.2237 0.5101; 0.1353 0.6743 0.5047; 0.4631 0.0173 0.4877; 0.9919 0.0416 0.4625; 0.4540 0.5388 0.4500; 0.8369 0.6335 0.4488; 0.2456 0.3114 0.4210; 0.7099 0.0263 0.4129; 0.3075 0.9075 0.4079; 0.7961 0.3572 0.4031; 0.1219 0.7039 0.3833; 0.1100 0.2200 0.3467; 0.5022 0.3125 0.3443; 0.9017 0.0076 0.3191; 0.3780 0.6883 0.3058; 0.9840 0.5753 0.3040; 0.4460 0.0448 0.2997; 0.7713 0.3973 0.2669; 0.3086 0.3887 0.2492; 0.7708 0.9047 0.2471; 0.1412 0.0033 0.2429", "Hf": "0.9818 0.9930 0.6920; 0.9868 0.4670 0.6838; 0.4738 0.0131 0.6835; 0.4725 0.5437 0.6820; 0.6657 0.6715 0.5881; 0.6493 0.1614 0.5865; 0.1453 0.2105 0.5822; 0.1313 0.7020 0.5779; 0.3251 0.3516 0.4861; 0.3136 0.8403 0.4828; 0.8013 0.8982 0.4804; 0.7913 0.3862 0.4765; 0.9827 0.0371 0.3856; 0.9719 0.5260 0.3803; 0.4644 0.5834 0.3772; 0.4538 0.0645 0.3741; 0.6535 0.7207 0.2876; 0.6150 0.2145 0.2777; 0.1274 0.2544 0.2757; 0.0940 0.7789 0.2724", "N": "0.6530 0.7267 0.3582"}}, "run_times": ["a crystal's r²SCAN+rVV10 relaxation in VASP, with steps from PET-MAD (12 atoms): 430 s on 8 vCPUs (AMD EPYC).", "a search of the faces with the learned potential PET-MAD, 5 runs (60 to 61 atoms): 342 to 539 s each on 16 vCPUs (AMD EPYC, Intel Xeon).", "a film's r²SCAN+rVV10 relaxation in VASP, with steps from PET-MAD, 9 runs (60 to 61 atoms): 510 to 1,091 s each on 16 vCPUs (AMD EPYC, Intel Xeon).", "relaxations with the learned potential PET-MAD, 3 runs (60 to 61 atoms): 29 to 81 s each on 8 vCPUs (AMD EPYC, Intel Xeon).", "a film's single points in VASP, in r²SCAN+rVV10, r²SCAN, PBEsol and the LDA, with Bader's charges by critic2, 2 runs (60 to 61 atoms): 958 to 1,072 s each on 16 vCPUs (AMD EPYC, Intel Xeon).", "a film's one-shot HSE06 single point in VASP, after one in r²SCAN+rVV10, 2 runs (60 to 61 atoms): 1,053 to 1,296 s each on 16 vCPUs (AMD EPYC).", "a crystal's single points in VASP, in r²SCAN+rVV10, r²SCAN, PBEsol and the LDA, with Bader's charges by critic2, 2 runs (12 atoms): 207 to 257 s each on 8 vCPUs (AMD EPYC).", "a crystal's one-shot HSE06 single point in VASP, after one in r²SCAN+rVV10, 3 runs (12 atoms): 124 to 188 s each on 8 vCPUs (AMD EPYC).", "a crystal's r²SCAN+rVV10 relaxation in VASP, with steps from PET-MAD (12 atoms): 473 s on 16 vCPUs (AMD EPYC).", "a crystal's single points in VASP, in r²SCAN+rVV10, r²SCAN, PBEsol and the LDA, with Bader's charges by critic2 (12 atoms): 176 s on 16 vCPUs (AMD EPYC).", "a molecule's r²SCAN+rVV10 relaxation in VASP, and its single points in the other functionals, 2 runs (3 to 4 atoms): 344 to 457 s each on 16 vCPUs (AMD EPYC, Intel Xeon)."]}